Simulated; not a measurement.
{"formula": "Sn2Nb2O7", "space_group": "C2/m", "property": "Seebeck coefficient against doping and temperature", "of": {"carriers": "holes"}, "method": {"name": "Boltzmann equation at a constant relaxation time, on HSE06's bands with spin–orbit coupling, as our own script fitted them to its levels and r²SCAN's", "program": "The DFT code and BoltzTraP2 26.3.1", "known_error": "In our only tests with gaps over 1 eV in r²SCAN, on three oxides and TiCoSb, whose gaps reach 2.2 eV, it fell short of all 14 measured coefficients, typically by a third."}, "notes": ["BoltzTraP2 interpolated the bands from 315 k-points that symmetry leaves distinct, and misses further points near the edges by about 1 meV.", "Each mass is that of one parabolic band with as many holes and the same conductivity or Seebeck coefficient.", "The values without an axis are for grains of all orientations side by side. In so low a symmetry the axes are the conductivity's principal ones, which are found anew at each doping and temperature.", "While one sign of carrier conducts, the coefficient depends on how the relaxation time changes with energy, and not on its length. The second set of values has scattering in proportion to the density of states, which in doped crystals missed measurements by more, nearly always falling short, and sometimes had the wrong sign.", "The highest power factor is sought among the dopings of 10¹⁷ to 10²¹ per cm³ that give the coefficient the carriers' own sign, and leave the Fermi level within 0.5 eV of the gap.", "Doping only moves the Fermi level in the static crystal's bands, which is crude at 10²¹ per cm³. Phonon drag and polarons are left out, and whether the crystal can be so doped or so heated isn't calculated.", "The remaining notes are on the crystal's structure and ground state.", "The gap in r²SCAN is typically 20 to 30% too narrow, by our tests."], "structure": {"cell": {"a": 8.043, "b": 7.209, "c": 5.433, "beta": 93.94}, "sites": [["Sn", "4g", 0, 0.2641, 0], ["Nb", "4i", 0.2417, 0, 0.5007], ["O", "2c", 0, 0, 0.5], ["O", "4i", 0.3871, 0, 0.7972], ["O", "8j", 0.1977, 0.3111, 0.7021]], "relaxed_in": "r²SCAN", "starting_structure": "a calculated one from the Alexandria database"}, "values": {"net_doping_per_cm3": [1e+18, 1e+19, 1e+20, 1e+21], "seebeck_coefficient_microvolt_per_K": {"300 K": [505, 309, 132, 36], "600 K": [597, 399, 210, 72], "900 K": [653, 455, 262, 103]}, "seebeck_coefficient_with_scattering_by_density_of_states_microvolt_per_K": {"300 K": [453, 259, 93, 9], "600 K": [542, 344, 158, 25], "900 K": [592, 394, 202, 46]}, "seebeck_coefficient_by_axis_microvolt_per_K": {"best conducting": {"300 K": [503, 307, 130, 32], "600 K": [593, 396, 206, 80], "900 K": [646, 448, 254, 113]}, "second": {"300 K": [506, 310, 133, 40], "600 K": [600, 402, 213, 63], "900 K": [660, 462, 269, 90]}, "third": {"300 K": [509, 313, 135, 37], "600 K": [601, 404, 213, 75], "900 K": [658, 460, 267, 110]}}, "conductivity_over_relaxation_time_1e18_per_ohm_m_s": {"300 K": [0.037, 0.37, 3.6, 28], "600 K": [0.035, 0.35, 3.4, 27], "900 K": [0.032, 0.32, 3.1, 26]}, "conductivity_over_relaxation_time_by_axis_1e18_per_ohm_m_s": {"best conducting": {"300 K": [0.057, 0.57, 5.5, 40], "600 K": [0.052, 0.52, 5.1, 39], "900 K": [0.047, 0.47, 4.5, 38]}, "second": {"300 K": [0.049, 0.49, 4.8, 40], "600 K": [0.046, 0.46, 4.5, 38], "900 K": [0.043, 0.43, 4.3, 35]}, "third": {"300 K": [0.0054, 0.054, 0.54, 4.4], "600 K": [0.0052, 0.052, 0.51, 4.3], "900 K": [0.0049, 0.049, 0.48, 4.1]}}, "fermi_level_below_the_valence_band_top_eV": {"300 K": [-0.09, -0.03, 0.06, 0.29], "600 K": [-0.23, -0.11, 0.03, 0.27], "900 K": [-0.4, -0.22, -0.03, 0.25]}, "conductivity_mass_in_electron_masses": {"300 K": [0.76, 0.76, 0.78, 1.0], "600 K": [0.81, 0.82, 0.84, 1.0], "900 K": [0.89, 0.89, 0.91, 1.1]}, "seebeck_mass_in_electron_masses": {"300 K": [1.1, 1.1, 1.1, 1.2], "600 K": [1.1, 1.1, 1.1, 1.2], "900 K": [1.1, 1.1, 1.2, 1.2]}, "highest_power_factor_over_relaxation_time_1e10_W_per_m_K2_s": {"300 K": 6.3, "600 K": 17, "900 K": 29}, "doping_at_that_power_factor_per_cm3": {"300 K": 9e+19, "600 K": 3e+20, "900 K": 5e+20}, "seebeck_coefficient_at_that_power_factor_microvolt_per_K": {"300 K": 137, "600 K": 138, "900 K": 143}, "gap_of_these_bands_eV": 2.51}, "ground_state": {"method": "r²SCAN", "program": "dft", "energy_above_hull_meV_per_atom": 100, "magnetic_order": "none"}, "notes_on_the_results": {"notes": ["The bands are r²SCAN's, corrected by a fit to HSE06's own levels at 46 k-points. Near the edges the fit misses a point that is left out of it by about 3 meV, on average.", "The bands have a gap of 2.51 eV, against a gap of 1.92 eV in r²SCAN with spin–orbit coupling.", "Within 0.3 eV of their top, the valence bands have maxima at the zone-boundary point k = (0, 0, 0.5) (one valley). Here k is in the reciprocal axes of the conventional cell. Valleys with a barrier of under 15 meV between them count as one."]}, "run_times": {"this_property": ["r²SCAN+SOC single point with band energies, 6 runs (11 atoms, 72 k-points): from 9 s (bands at 10 k-points) to 27 s (bands at 115 k-points) on 16 vCPUs (AMD EPYC), summing to 99 s.", "Gaussian-process model of a hybrid's correction to the bands, 3 runs: 1 s each on 4 vCPUs (AMD EPYC), summing to 3 s.", "HSE06+SOC single point with band energies, 2 runs (11 atoms, 3×3×3 k-mesh, light settings): 63 s (bands at 16 k-points) and 68 s (bands at 20 k-points) on 16 vCPUs (AMD EPYC).", "BoltzTraP2, band interpolation and Boltzmann transport (11 atoms, 7 bands, 315 irreducible k-points): 6 s on 4 vCPUs (AMD EPYC).", "BoltzTraP2, band interpolation and search for valleys (11 atoms, 7 bands, 315 irreducible k-points): 3 s on 4 vCPUs (AMD EPYC).", "Together these used 62 vCPU-minutes."]}}